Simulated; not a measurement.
{"formula": "Yb2Pd2In", "space_group": "P4/mbm", "property": "Bader charges", "method": {"name": "r²SCAN, with Bader's analysis of the density", "program": "our DFT code", "known_error": "In our tests on over 100 crystals, our DFT code's and VASP's mean charges of an element differed by 0.01 e in the median, and by about 0.3 e at most, in perchlorates, where our DFT code's match a calculation with all the electrons."}, "notes": ["A Bader charge is not an oxidation state: in a salt it's usually smaller, and in an alloy it also counts how the atoms share the space.", "Our own script averages the atoms' charges, and gives any maximum of the density on a bond between two like atoms of a non-metal or metalloid to those atoms.", "Electrons between the atoms, as in an electride, count as an atom's unless the density has a maximum there.", "The values leave out spin–orbit coupling.", "The remaining notes are on the crystal's structure and ground state.", "r²SCAN binds trivalent Yb too weakly, by about 0.6 eV for each Yb atom beyond its usual error, and divalent YbCl₂ by 0.4, in our tests against measurement. It also puts Yb's filled 4f levels too high, which narrows the gap of a compound of divalent Yb or closes it."], "caution": "The crystal's structure or ground state is in some doubt; see the notes after the results.", "structure": {"cell": {"a": 7.497, "c": 3.875}, "sites": [["Yb", "4g", 0.1699, 0.6699, 0], ["Pd", "4h", 0.3684, 0.8684, 0.5], ["In", "2b", 0, 0, 0.5]], "relaxed_in": "r²SCAN", "starting_structure": "a calculated one from the Materials Project"}, "values": {"mean_charges_e": {"Yb": 1.38, "Pd": -1.23, "In": -0.29}, "mean_basin_volumes_Å3": {"Yb": 16.3, "Pd": 24.7, "In": 26.9}}, "ground_state": {"method": "r²SCAN", "program": "our DFT code", "energy_above_hull_meV_per_atom": 3, "magnetic_order": "none"}, "notes_on_the_results": {"notes": ["The remaining notes are on the crystal's structure and ground state.", "Spin–orbit coupling takes the ground state's density of states at the Fermi level from 0.82 to 3.12 per eV per atom. So large a change may come from a sharp peak, and is then unreliable."]}, "run_times": {"this_property": ["Our DFT code, r²SCAN single point with Bader charges (10 atoms, 400 k-points): 45 s on 4 vCPUs (AMD EPYC)."]}}